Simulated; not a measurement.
{"formula": "Y2MnIr3", "space_group": "P6_3/mmc", "property": "Mössbauer parameters", "of": {"nucleus": "193Ir"}, "method": {"name": "r²SCAN", "program": "dft", "known_error": "These runs use the DFT code's usual PAW data, as the ground state did."}, "notes": ["The hyperfine field rests on the calculated magnetic order, leaves out its orbital and dipolar parts, which can be as large, and isn't given as a value. It has hardly been tested at this nucleus, and may be several times off.", "Spin–orbit coupling is left out, which can move the gradients at and beside Ir. In our tests it moved some heavy elements' by next to nothing, and Bi's in Bi₂Se₃ by over half.", "The gradients are those of the magnetic state, whose order, uneven filling of the orbitals or slight distortion can give a site a gradient or an asymmetry that the structure's symmetry forbids.", "A range runs over a site's atoms, which the magnetic state makes differ.", "The remaining notes are on the crystal's structure and ground state.", "A non-collinear magnetic order, of which none was calculated, may be lower.", "r²SCAN can give a metal moments that are too large, or that the real one lacks, and can choose the wrong order."], "caution": "The crystal's structure or ground state is in some doubt; see the notes after the results.", "values": {"sites": {"Ir": {"isomer_shift_mm_per_s": {"from": 1.09, "to": 1.15}, "quadrupole_splitting_mm_per_s": {"from": -3.91, "to": -3.45}, "Vzz_1e21_V_per_m2": {"from": -23.3, "to": -21.2}, "asymmetry": {"from": 0.6, "to": 0.76}, "Vzz_axis": "at right angles to c", "contact_hyperfine_field_T": null}}}, "structure": {"cell": {"a": 5.474, "c": 8.228}, "sites": [["Y", "4f", "1/3", "2/3", 0.0638], ["Mn", "2a", 0, 0, 0], ["Ir", "6h", 0.8312, 0.6624, 0.25]], "relaxed_in": "r²SCAN", "starting_structure": "a calculated one from the Alexandria database"}, "ground_state": {"method": "r²SCAN", "program": "dft", "energy_above_hull_meV_per_atom": 18, "magnetic_order": "antiferromagnetic"}, "notes_on_the_results": {"notes": ["The parameters are for atoms at rest. Velocities are for the γ ray of 73 keV. The splitting has the sign of eQVzz, for the ground level's tabulated quadrupole moment Q of +751 mb (Stone, IAEA, INDC(NDS)-0833, 2021).", "At Ir the calculation gives a contact hyperfine field of size 0.0 to 25.2 T.", "By Löwdin's projections in the DFT code, Ir's d orbitals hold 8.07 electrons, and dxy + dx²−y² − (dxz + dyz)/2 − dz² is +0.18, with z along the axis of Vzz. These counts move charge from anions to cations, so they compare only between sites with like neighbours, and to about 0.03 electron. A positive imbalance makes Vzz more positive, but uneven p orbitals, which aren't counted, often outweigh it.", "The isomer shift is against Ir metal, from the density at the nucleus by a straight line that is fitted to the measured shifts of 7 sites. So few sites make the known error itself unsure, and five of them are complex ions, which we calculated in salts of our own choice.", "The remaining notes are on the crystal's structure and ground state.", "The crystal lies 18 meV per atom above another structure of this formula, one built by analogy with a form of Y₂NiIr₃, in space group R-3m.", "In its magnetic order, a distortion shifts atoms by up to 0.03 Å, which is averaged out in the structure that is given."]}, "run_times": {"this_property": ["r²SCAN single point with electric field gradients (24 atoms, 480 k-points, spin-polarised): 10 min on 16 vCPUs (Intel Xeon).", "r²SCAN single point with electric field gradients on a coarser k-mesh as a check (24 atoms, 243 k-points, spin-polarised): 7.1 min on 16 vCPUs (Intel Xeon).", "r²SCAN single point (24 atoms, 300 k-points, spin-polarised): 2.6 min on 16 vCPUs (AMD EPYC).", "Together these used 5.3 vCPU-hours."]}}